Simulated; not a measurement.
{"material": "amorphous SiO₂/largely crystalline HfO₂ with an oxide layer of Pa", "family": "dipole layers between amorphous silica and largely crystalline hafnia", "design": {"dopant": "Pa", "codopant": null, "share": 50}, "added_cations_1e14_per_cm2": {"Pa": 7.26}, "method": "Learned potentials made this structure. NEP89 quenched the two films, and PET-MAD relaxed them, and then, with every mass set to 25 u, melted the middle of the stack at 5000 K, held it at 3200 K for 4.5 ps, cooled it to 1400 K in 9 ps and then to 100 K, and relaxed it. r²SCAN at 500 eV (PAW, Γ point, dipole correction) then relaxed it for up to 12 steps, towards 0.12 eV/Å. Atoms tagged 0 stayed where the potentials put them, and those tagged 2 moved as one body. The undoped stacks' and crystalline oxides' values were calculated beforehand in the DFT code, with the same PAW files. A threshold shift is the vacuum step of a blank, which is the same stack with a layer of HfO₂, less this stack's.", "check_against_measurements": "This method missed its check: for six elements, differences between mean shifts were 0.32 V off, where 0.25 was allowed and predicting no change gives 0.44. That supports a large change's direction, and not its size. The other quantities are unchecked. No measured shift was compared for Pa.", "limits": "There is no silicon channel, gate metal or fixed charge, and the layer was put at the interface by hand. The potentials have no explicit long-range electrostatics. PET-MAD's energies favour large dipoles more than r²SCAN's do, so it probably exaggerates differences between layers. The slab's free faces can set its gap. The melt's height is fixed by an assumed volume for each oxide, which the added thickness mostly repeats.", "note": "This is one small glass. Its step scatters from glass to glass by 0.6 to 1.2 V, depending on the layer, so only the mean of many is a prediction. A state's shares are as the DFT code divides it among the atoms, and another division would give other shares.", "zero_of_the_shifts": "The blank only adds HfO₂ to HfO₂, which should shift nothing, yet its vacuum step lies 0.26 ± 0.05 V from that of the stack with no layer, for an unknown cause. So the zero of these shifts is unsure by about that much, and those from the blank were mostly more negative than the measured ones.", "threshold_shift_of_all_cells_V": {"mean": -0.263, "standard_error": 0.056, "cells": 127, "mean_from_the_stack_with_no_layer": 0.001}, "r2SCAN": {"vacuum_step_hafnia_less_silica_eV": -0.181, "slab_gap_eV": 1.921, "highest_filled_state_shares": {"Si": 0.0, "O": 0.96, "Hf": 0.04, "Pa": 0.0}, "lowest_empty_state_shares": {"Si": 0.0, "O": 0.09, "Hf": 0.0, "Pa": 0.91}, "threshold_shift_V": -1.84, "largest_force_left_eV_per_angstrom": 0.116, "dopants": {"Pa": {"effective_coordination_number": 5.32, "oxygen_bond_angstrom": 2.177, "share_of_its_oxygens_on_Si": 0.3, "share_of_its_oxygens_on_Hf": 0.7}}, "Si_O_Si_bridges": 41, "oxygens_on_one_Si": 14, "O_O_bonds": 0}, "structure_from_the_learned_potentials": {"cell_angstrom": [10.5, 10.5, 30.0], "elements": "Si O O Si O O Si O O O O O O O O O O O Si Si O Si O O O O Si Si O O Si O O Si Si O Si O Si Si O O O O Si Si O O O O O O O Si Si O O O Si Si Si O O Si O O O Si O O O Si O Hf Hf O Hf O O O Hf O O Hf O O O O O O Hf Hf Hf O O O O Hf O Hf Hf O O Hf Hf O O Hf O Hf Hf O Hf O Hf O Hf O O O O O Hf O O Hf O O O Hf O O O O O O O O O O O Hf O Hf O O O Pa O O Pa O Pa Pa O O O Pa O O O Pa O Pa O O Pa O O O O O", "tags": "1101100101110010011011110110010001000101000001111001001000110110100010101112221221122122211212112222111212211222211211112211221211212112212211121111111111111111111111111111", "positions_angstrom": [[3.482, 6.842, 11.571], [3.548, 6.663, 9.955], [6.627, 9.704, 5.541], [0.999, 0.034, 13.016], [9.883, 5.835, 11.831], [6.718, 4.893, 7.735], [4.509, 2.993, 8.448], [5.876, 2.97, 9.329], [7.6, 8.615, 7.833], [9.67, 8.3, 15.978], [6.75, 1.484, 13.878], [8.4, 9.329, 12.971], [5.556, 5.339, 5.398], [1.045, 4.351, 6.058], [3.998, 9.886, 10.03], [8.348, 3.036, 8.398], [1.243, 9.675, 5.672], [7.714, 4.751, 10.241], [0.961, 5.374, 11.862], [0.204, 8.68, 6.448], [4.496, 5.865, 12.377], [9.303, 1.847, 11.697], [4.201, 0.415, 12.528], [8.991, 6.856, 9.49], [4.457, 6.346, 7.517], [10.246, 0.981, 12.664], [6.876, 2.857, 12.987], [7.862, 9.688, 6.618], [9.864, 2.401, 6.361], [2.353, 2.46, 10.879], [4.021, 10.445, 8.557], [7.293, 3.114, 5.95], [2.915, 6.08, 5.424], [1.113, 3.116, 10.015], [3.371, 5.82, 8.58], [4.822, 3.277, 6.868], [7.117, 3.914, 8.978], [1.88, 10.203, 11.674], [1.555, 5.878, 6.314], [8.506, 6.032, 10.861], [3.652, 4.265, 8.997], [3.831, 10.454, 5.437], [1.917, 5.953, 7.895], [3.85, 1.557, 8.647], [6.113, 4.17, 6.396], [3.459, 9.844, 11.539], [7.57, 6.635, 12.048], [1.202, 4.68, 10.442], [8.164, 0.881, 11.114], [1.891, 1.73, 6.29], [5.171, 9.845, 7.576], [10.23, 2.526, 10.585], [8.015, 0.734, 7.106], [0.844, 2.901, 6.795], [1.352, 4.871, 14.758], [9.223, 9.119, 5.94], [2.683, 10.059, 7.722], [0.941, 3.118, 8.408], [9.019, 8.378, 8.854], [7.908, 9.82, 11.449], [2.395, 0.167, 6.235], [1.904, 6.661, 11.991], [0.882, 3.519, 15.509], [8.362, 2.306, 6.927], [3.774, 8.355, 12.036], [4.749, 7.971, 5.518], [0.517, 7.113, 6.057], [4.431, 6.442, 5.903], [8.796, 9.184, 10.232], [0.293, 8.938, 8.055], [1.919, 1.011, 13.964], [5.069, 9.499, 5.977], [7.021, 7.714, 19.322], [8.179, 1.842, 20.629], [9.727, 9.276, 20.242], [3.692, 9.167, 22.783], [4.809, 7.419, 23.072], [6.174, 0.416, 24.544], [4.862, 4.01, 20.873], [3.69, 5.673, 22.784], [4.807, 0.418, 23.069], [7.032, 9.592, 16.122], [9.72, 7.431, 20.924], [7.472, 9.162, 24.173], [3.692, 2.17, 22.781], [1.201, 1.835, 17.759], [8.942, 5.665, 22.784], [6.218, 2.162, 22.586], [8.616, 0.412, 24.594], [1.528, 6.15, 20.009], [8.117, 0.444, 17.343], [2.224, 9.166, 24.176], [3.995, 5.981, 16.881], [3.368, 3.92, 24.596], [3.927, 0.977, 17.79], [9.663, 6.711, 18.131], [8.616, 3.91, 24.593], [4.806, 3.921, 23.069], [8.621, 7.414, 24.6], [7.469, 2.161, 24.17], [0.631, 8.345, 17.474], [5.31, 7.658, 16.907], [0.574, 9.108, 13.638], [2.221, 2.168, 24.172], [5.045, 9.636, 17.262], [0.925, 3.918, 24.545], [8.943, 9.162, 22.783], [10.149, 5.585, 19.903], [8.42, 4.008, 16.347], [10.06, 7.414, 23.075], [10.056, 3.913, 23.07], [0.972, 9.157, 22.592], [7.472, 5.663, 24.173], [2.596, 2.42, 20.063], [5.894, 9.304, 20.32], [3.373, 7.42, 24.602], [0.651, 2.362, 19.777], [9.97, 3.626, 20.92], [4.34, 10.349, 15.442], [4.905, 0.492, 20.901], [6.22, 9.16, 22.588], [6.18, 7.414, 24.546], [6.139, 6.134, 13.558], [3.909, 2.675, 14.65], [6.175, 3.917, 24.544], [2.221, 5.669, 24.175], [4.221, 6.048, 18.953], [0.968, 2.162, 22.588], [7.996, 5.203, 20.244], [10.037, 3.01, 16.915], [6.219, 5.664, 22.587], [4.52, 3.948, 17.42], [0.969, 5.662, 22.59], [1.634, 9.837, 16.546], [1.084, 8.855, 19.371], [3.367, 0.42, 24.594], [8.941, 2.161, 22.78], [7.8, 6.764, 14.95], [0.93, 7.413, 24.551], [0.926, 0.418, 24.545], [9.096, 1.84, 18.802], [2.915, 7.473, 19.61], [9.22, 9.393, 18.286], [10.057, 0.412, 23.07], [9.444, 1.251, 16.187], [6.638, 2.556, 19.626], [4.81, 7.519, 20.955], [6.112, 5.688, 20.074], [6.771, 5.52, 17.801], [4.216, 9.04, 19.03], [2.511, 1.143, 16.179], [0.173, 4.04, 18.586], [7.7, 7.3, 17.225], [4.563, 2.273, 19.579], [5.494, 2.918, 12.121], [6.345, 9.621, 11.687], [6.647, 1.825, 16.885], [6.341, 3.723, 16.243], [6.805, 4.189, 13.908], [1.505, 4.383, 13.104], [2.655, 5.456, 15.454], [9.511, 7.675, 13.983], [6.418, 10.281, 18.554], [3.457, 2.544, 12.739], [5.338, 5.532, 15.38], [2.392, 7.291, 17.583], [6.014, 9.968, 13.909], [5.616, 8.034, 14.012], [10.23, 0.704, 20.851], [0.219, 6.027, 14.591], [8.398, 2.981, 12.413], [7.817, 10.394, 20.658]]}, "structure_after_r2SCAN": {"cell_angstrom": [10.5, 10.5, 30.0], "elements": "Si O O Si O O Si O O O O O O O O O O O Si Si O Si O O O O Si Si O O Si O O Si Si O Si O Si Si O O O O Si Si O O O O O O O Si Si O O O Si Si Si O O Si O O O Si O O O Si O Hf Hf O Hf O O O Hf O O Hf O O O O O O Hf Hf Hf O O O O Hf O Hf Hf O O Hf Hf O O Hf O Hf Hf O Hf O Hf O Hf O O O O O Hf O O Hf O O O Hf O O O O O O O O O O O Hf O Hf O O O Pa O O Pa O Pa Pa O O O Pa O O O Pa O Pa O O Pa O O O O O", "tags": "1101100101110010011011110110010001000101000001111001001000110110100010101112221221122122211212112222111212211222211211112211221211212112212211121111111111111111111111111111", "positions_angstrom": [[3.382, 6.97, 11.523], [3.504, 6.723, 9.92], [6.627, 9.704, 5.541], [0.895, 0.177, 12.843], [9.826, 5.878, 11.745], [6.718, 4.893, 7.735], [4.509, 2.993, 8.448], [5.88, 2.962, 9.318], [7.6, 8.615, 7.833], [9.544, 8.555, 15.682], [6.623, 1.589, 13.701], [8.312, 9.47, 12.817], [5.556, 5.339, 5.398], [1.045, 4.351, 6.058], [3.957, 9.82, 9.985], [8.348, 3.036, 8.398], [1.243, 9.675, 5.672], [7.686, 4.791, 10.214], [0.906, 5.472, 11.771], [0.204, 8.68, 6.448], [4.399, 5.996, 12.312], [9.175, 1.978, 11.603], [4.093, 0.57, 12.33], [9.005, 6.891, 9.426], [4.457, 6.346, 7.517], [10.101, 1.085, 12.558], [6.755, 3.011, 12.924], [7.862, 9.688, 6.618], [9.864, 2.401, 6.361], [2.269, 2.497, 10.815], [4.021, 10.445, 8.557], [7.293, 3.114, 5.95], [2.915, 6.08, 5.424], [1.049, 3.202, 9.994], [3.371, 5.82, 8.58], [4.822, 3.277, 6.868], [7.117, 3.914, 8.978], [1.746, 10.317, 11.485], [1.555, 5.878, 6.314], [8.469, 6.093, 10.777], [3.652, 4.265, 8.997], [3.831, 10.454, 5.437], [1.917, 5.953, 7.895], [3.85, 1.557, 8.647], [6.113, 4.17, 6.396], [3.323, 9.943, 11.441], [7.538, 6.768, 11.92], [1.215, 4.77, 10.371], [8.11, 1.0, 10.918], [1.891, 1.73, 6.29], [5.171, 9.845, 7.576], [10.135, 2.728, 10.572], [8.015, 0.734, 7.106], [0.844, 2.901, 6.795], [1.311, 5.072, 14.639], [9.223, 9.119, 5.94], [2.683, 10.059, 7.722], [0.941, 3.118, 8.408], [9.049, 8.414, 8.814], [7.843, 9.941, 11.292], [2.395, 0.167, 6.235], [1.792, 6.793, 11.894], [0.938, 3.7, 15.433], [8.362, 2.306, 6.927], [3.608, 8.483, 12.032], [4.749, 7.971, 5.518], [0.517, 7.113, 6.057], [4.431, 6.442, 5.903], [8.81, 9.254, 10.165], [0.293, 8.938, 8.055], [1.84, 1.21, 13.712], [5.069, 9.499, 5.977], [6.874, 8.238, 19.007], [8.05, 2.383, 20.291], [9.603, 9.769, 19.919], [3.542, 9.682, 22.43], [4.66, 7.934, 22.719], [6.025, 0.931, 24.191], [4.764, 4.513, 20.542], [3.541, 6.187, 22.43], [4.657, 0.933, 22.716], [6.945, 9.88, 15.918], [9.582, 7.937, 20.589], [7.323, 9.676, 23.82], [3.542, 2.685, 22.428], [1.037, 2.122, 17.674], [8.793, 6.18, 22.431], [6.069, 2.677, 22.233], [8.467, 0.927, 24.241], [1.371, 6.699, 19.706], [7.995, 0.879, 17.029], [2.074, 9.681, 23.823], [3.909, 6.446, 16.68], [3.218, 4.434, 24.243], [3.756, 1.414, 17.435], [9.546, 7.142, 17.862], [8.467, 4.425, 24.24], [4.657, 4.435, 22.716], [8.472, 7.928, 24.247], [7.32, 2.676, 23.817], [0.515, 8.734, 17.19], [5.128, 8.105, 16.631], [0.495, 9.246, 13.467], [2.072, 2.683, 23.818], [4.9, 10.094, 17.002], [0.776, 4.433, 24.192], [8.794, 9.676, 22.43], [10.015, 6.055, 19.604], [8.41, 4.501, 16.295], [9.911, 7.928, 22.722], [9.907, 4.428, 22.717], [0.823, 9.672, 22.239], [7.322, 6.177, 23.82], [2.548, 3.026, 19.793], [5.788, 9.832, 20.02], [3.224, 7.935, 24.249], [0.63, 2.828, 19.629], [9.755, 4.081, 20.589], [4.253, 10.626, 15.133], [4.78, 1.013, 20.553], [6.07, 9.674, 22.235], [6.03, 7.928, 24.193], [6.066, 6.311, 13.431], [3.66, 2.926, 14.538], [6.026, 4.431, 24.191], [2.072, 6.183, 23.822], [4.05, 6.516, 18.7], [0.819, 2.677, 22.235], [7.888, 5.764, 19.889], [9.925, 3.363, 16.803], [6.07, 6.178, 22.234], [4.503, 4.292, 17.376], [0.82, 6.177, 22.237], [1.429, 10.228, 16.197], [0.944, 9.352, 19.042], [3.218, 0.934, 24.241], [8.792, 2.676, 22.427], [7.72, 7.022, 14.748], [0.78, 7.928, 24.198], [0.776, 0.933, 24.192], [8.906, 2.296, 18.437], [2.794, 7.968, 19.331], [9.052, 9.79, 17.953], [9.908, 0.927, 22.717], [9.353, 1.658, 15.888], [6.553, 3.168, 19.238], [4.708, 8.017, 20.622], [5.982, 6.207, 19.831], [6.588, 6.057, 17.547], [4.064, 9.54, 18.745], [2.264, 1.559, 15.983], [0.17, 4.47, 18.359], [7.618, 7.815, 16.972], [4.48, 2.775, 19.236], [5.391, 3.119, 12.037], [6.277, 9.753, 11.487], [6.517, 2.19, 16.497], [6.355, 4.184, 16.228], [6.709, 4.325, 13.875], [1.47, 4.506, 13.012], [2.576, 5.774, 15.283], [9.434, 7.811, 13.746], [6.262, 10.822, 18.26], [3.363, 2.694, 12.624], [5.241, 5.82, 15.224], [2.285, 7.749, 17.281], [5.851, 10.13, 13.696], [5.525, 8.189, 13.808], [10.099, 1.203, 20.517], [0.107, 6.146, 14.442], [8.265, 3.096, 12.326], [7.696, 10.925, 20.32]]}, "run_times": ["melt and quench of 2 cells with the learned potential PET-MAD, 64 runs (172 atoms): 2,159 to 5,336 s each on 4 vCPUs (AMD EPYC, Intel Xeon).", "r²SCAN relaxation, 128 runs (172 atoms): 265 to 5,356 s each on 16 vCPUs (AMD EPYC, Intel Xeon).", "HSE06 single point, 4 runs (172 atoms): 489 to 1,378 s each on 16 vCPUs (AMD EPYC, Intel Xeon)."]}